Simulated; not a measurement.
{"formula": "Hf2MoSn", "space_group": "P4/mmm", "property": "optical response and colour of a metal", "method": {"name": "r²SCAN", "program": "dft", "known_error": "In our tests on 21 metals, its reflectance near 633 nm missed the measured one by 4 percentage points in the median, but by 19 to 28 in copper, TiN and AuAl₂, and in an earlier test by 38 in VN."}, "notes": ["The spectrum is that of independent particles, without local fields or spin–orbit coupling. The free electrons' damping isn't calculated, but taken as 0.1 eV. The transitions between bands are smeared by 0.1 eV, and their lifetimes, which would smooth peaks and dips, are left out.", "A reflectance is a flat surface's at normal incidence, and the colour is that of its mirror reflection in daylight. They and ε are means over polarisations. The film is free-standing and has that mean ε, and the sunlight is AM1.5G. The sphere is far smaller than the wavelength, and a value for a range is a mean over photon energy. The dip is the lowest clear local minimum from 390 to 750 nm, and its place is only rough.", "The lowest plasmon is taken as the first energy at which ε₁ rises through zero with an ε₂ under 2, or under 5 if that zero is sharp. The strongest peak of energy loss can lie far higher. Over 8 eV ε₁ often grazes zero, so the plasmon can be many eV wide, and another zero could have counted. Its energy hasn't been tested against measurement."], "values": {"unscreened_plasma_energy_of_free_electrons_eV": 3.76, "least_unscreened_plasma_energy_over_polarisations_eV": 3.57, "polarisation_of_plasmon_and_onset": "along c", "lowest_plasmon_eV": 14.14, "interband_onset_eV": null, "reflectance_percent": {"450 nm": 52, "550 nm": 51, "633 nm": 52, "650 nm": 53}, "permittivity_at_633_nm": {"ε1": 8.2, "ε2": 24}, "dip_in_reflectance": {"wavelength_nm": 520, "reflectance_percent": 50}, "interband_ε2": {"0.5 eV": 33, "0.75 eV": 27, "1 eV": 25, "1.25 eV": 24, "1.5 eV": 26, "2 eV": 23, "3 eV": 20, "5 eV": 8.9}, "colour_CIELAB": {"L*": 77, "a*": 1, "b*": -2, "C*": 2}, "sunlight_absorbed_by_an_opaque_piece_percent": 46, "daylight_through_a_10_nm_film_percent": 20, "width_of_hyperbolic_range_eV": 0.0, "absorption_of_a_small_sphere_in_water_um2_per_um3": {"400 to 700 nm": 9.7, "700 to 1350 nm": 4.0}, "mean_interband_ε2_from_800_to_2500_nm": 26}, "structure": {"cell": {"a": 3.524, "c": 6.371}, "sites": [["Hf", "2g", 0, 0, 0.233], ["Mo", "1c", 0.5, 0.5, 0], ["Sn", "1d", 0.5, 0.5, 0.5]], "relaxed_in": "r²SCAN", "starting_structure": "a calculated one from the Alexandria database"}, "ground_state": {"method": "r²SCAN", "program": "dft", "energy_above_hull_meV_per_atom": 30, "magnetic_order": "none"}, "notes_on_the_results": {"notes": ["The free electrons' plasma energy is 3.76 eV (3.6 across c and 4.1 along c). The plasmon is given for light polarised along c, where the crystal conducts best. That polarisation's ε₁ first rises through zero at 0.69 eV, but with an ε₂ of 14 that is too damped to count as a plasmon. The lowest zero that is sharp, or has little loss, is the plasmon at 14.14 eV.", "Up to 8 eV, the mean ε₂ of the transitions between bands has local peaks of 35 at 0.4 eV and 24 at 3.9 eV. For light polarised along c, the ε₂ of the transitions between bands is already over 1 at 0.3 eV, the lowest energy that is looked at, so no onset is given. A clear window, in which it stays under 1 just above the plasmon, is looked for only where the plasmon lies under 5 eV.", "At 633 nm, depending on the polarisation, it reflects 50% across c and 57% along c, a contrast of 8 points by the unrounded values.", "The absorption of a small sphere of it in water has no strong, clear peak between 0.5 and 5 eV, but rises to 58 μm² per μm³ by 5 eV. The sphere's plasmon needs ε₁ near −3.5 and a small ε₂.", "From 2.90 eV to 2.97 eV, ε₁ is negative for one polarisation and positive for another. But to count as hyperbolic it has to be larger in size than ε₂ in both, and no such range is 0.05 eV wide. Within that stretch it comes nearest at 2.92 eV, where ε is −0.21 + 21i across c and 12 + 22i along c."]}, "run_times": {"this_property": ["r²SCAN single point with independent-particle optics (4 atoms, 720 k-points, 180-point k-mesh for the optics, 81 bands, k·p interpolation between the k-points): 41 s on 4 vCPUs (AMD EPYC)."]}}